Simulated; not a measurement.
{"formula": "Cu8Zn7Mo12O48", "space_group": "P1", "property": "relaxed structure and formation energy", "method": {"name": "r²SCAN+U (U = 3 eV on Cu and 2.7 eV on Mo)", "program": "dft", "known_error": "On oxides, oxysalts and halides of mono- and divalent Cu in our tests, each left out of the fit of its elements' energies, it missed measured formation enthalpies by 0.02 eV per atom on average. Its competing phases and elements may have used any of our builds. Put on one zero, their energies agreed within 0.13 meV per atom in nine of ten, but about one magnetic run in fifty ended in another state."}, "notes": ["The hull is built from a list of measured and predicted phases of these elements, in the same method. Most of those were relaxed by a learned potential and then loosely by DFT, which in a few left the potential's cell as it was.", "The energies of the metals with a U, and of O₂, F₂ and Cl₂, each have a shift that is fitted to measured formation enthalpies.", "The states at the Fermi level are averaged over about 0.1 eV.", "A label such as Cu1 counts that element's sites, in the structure's order.", "The formation energy is relative to Cu's fitted energy, hcp Zn, Mo's fitted energy and O₂'s fitted energy.", "r²SCAN+U can choose the wrong magnetic order, or give one to a crystal that really has none."], "caution": "Some of these results are doubtful; see the notes after them.", "values": {"formation_energy_eV_per_atom": -1.672, "energy_above_hull_meV_per_atom": 16, "band_gap_eV": 0.0, "states_at_fermi_level_per_eV_per_atom": 0.09, "unenhanced_sommerfeld_coefficient_mJ_per_K2_per_mol_of_atoms": 0.22, "density_g_per_cm3": 5.0, "volume_Å3_per_atom": 12.77, "magnetic_order": "ferromagnetic", "kind_of_order_is_decided_in_this_method": false, "net_moment_μB_per_formula_unit": 1.46, "dimensions_of_bonding": 3, "is_polar": true, "nearest_neighbours_Å": {"Mo–O": 1.73, "Cu–O": 1.93, "Zn–O": 2.02}, "neighbours": {"Cu1, Cu5 and Cu6": "6 O at 2.06 to 2.52 Å [CuO₆ octahedron, uneven bonds, angles 77 to 116°]", "Cu2 and Cu4": "6 O (5 at 2.00 to 2.29 and 1 at 2.54 to 2.77 Å)", "Cu3": "5 O (4 at 1.95 to 2.09 and 1 at 2.46 Å) [distorted CuO₅ square pyramid; 1 more O at 2.82 Å]", "Cu7": "5 O (4 at 1.93 to 2.01 and 1 at 2.45 Å) [distorted CuO₅ square pyramid; 1 more O at 2.83 Å]", "Cu8": "6 O (5 at 1.99 to 2.31 and 1 at 2.73 Å) [distorted CuO₆ trigonal prism]", "Zn1, Zn3, Zn4, Zn6 and Zn7": "6 O at 2.02 to 2.17 Å [ZnO₆ octahedron, angles 81 to 99°]", "Zn2 and Zn5": "6 O at 2.04 to 2.11 Å and 2 Zn at 2.55 Å [ZnO₆ octahedron, angles 85 to 96°]", "Mo1, Mo2, Mo3, Mo4, Mo5, Mo6, Mo7, Mo8, Mo9, Mo10, Mo11 and Mo12": "4 O at 1.73 to 1.84 Å [MoO₄ tetrahedron, angles 103 to 116°]", "O1, O2, O3, O25, O26 and O27": "1 Mo at 1.73 to 1.74 Å and 1 Zn at 2.06 to 2.10 Å (Mo–O–Zn 134 to 168°)", "O4, O14 and O38": "1 Mo at 1.74 to 1.80 Å and 2 Cu (1 at 2.01 to 2.07 and 1 at 2.45 to 2.73 Å)", "O5, O6, O7, O8, O12, O13, O19, O20, O21, O29, O30, O31, O32, O36, O37, O42, O43, O44 and O45": "1 Mo at 1.77 to 1.83 Å, 1 Zn at 2.02 to 2.17 Å and 1 Cu at 2.09 to 2.29 Å", "O9, O16, O33 and O40": "1 Mo at 1.76 to 1.78 Å, 1 Zn at 2.03 to 2.08 Å (Mo–O–Zn 137 to 141°) and 1 Cu at 2.40 to 2.54 Å", "O10, O11, O15, O35 and O39": "1 Mo at 1.76 to 1.82 Å and 2 Cu at 1.93 to 2.31 Å", "O17 and O41": "1 Mo at 1.77 to 1.78 Å and 1 Cu at 1.95 Å (Mo–O–Cu 134 to 137°)", "O18": "1 Mo at 1.84 Å, 1 Cu at 2.01 Å and 1 Zn at 2.05 Å", "O22, O23, O24, O46, O47 and O48": "1 Mo at 1.80 to 1.81 Å and 2 Zn at 2.04 to 2.11 Å", "O28": "1 Mo at 1.75 Å and 2 Cu at 2.01 and 2.77 Å", "O34": "1 Mo at 1.76 Å and 2 Cu at 2.23 and 2.29 Å"}, "shortest_distances_of_other_pairs_Å": {"Cu–Cu": 3.03, "Cu–Zn": 3.21, "Zn–Mo": 3.36, "Cu–Mo": 3.36}, "lowest_mixture_of_other_formulas": [{"formula": "ZnMoO4", "space_group": "P2/c", "share_of_atoms": 0.56, "formation_energy_eV_per_atom": -1.896, "structure_is_from": "the Materials Project"}, {"formula": "CuMoO4", "space_group": "P-1", "share_of_atoms": 0.32, "formation_energy_eV_per_atom": -1.559, "structure_is_from": "the Materials Project"}, {"formula": "Cu2O", "space_group": "Pn-3m", "share_of_atoms": 0.08, "formation_energy_eV_per_atom": -0.575, "structure_is_from": "the Materials Project"}, {"formula": "MoO2", "space_group": "P4_2/mnm", "share_of_atoms": 0.04, "formation_energy_eV_per_atom": -2.052, "structure_is_from": "the Materials Project"}], "energy_above_that_mixture_meV_per_atom": 16}, "structure": {"cell": {"a": 5.101, "b": 10.57, "c": 17.761, "alpha": 89.44, "beta": 90.01, "gamma": 90.11}, "sites": [["Cu", "1a", 0, 0, 0], ["Cu", "1a", 0.0055, 0.7868, 0.4993], ["Cu", "1a", 0.033, 0.1565, 0.142], ["Cu", "1a", 0.4795, 0.6578, 0.7779], ["Cu", "1a", 0.5021, 0.2975, 0.426], ["Cu", "1a", 0.4989, 0.5088, 0.9252], ["Cu", "1a", 0.5321, 0.1384, 0.2847], ["Cu", "1a", 0.9871, 0.642, 0.6473], ["Zn", "1a", 0.0049, 0.3415, -0.0142], ["Zn", "1a", 0.1516, 0.1492, 0.711], ["Zn", "1a", 0.4934, 0.838, 0.9438], ["Zn", "1a", 0.5123, -0.0446, 0.4408], ["Zn", "1a", 0.6515, 0.1506, 0.7142], ["Zn", "1a", 0.8542, 0.6492, 0.2118], ["Zn", "1a", 1.0064, 0.4594, 0.4813], ["Mo", "1a", 0.0174, 0.3566, 0.2979], ["Mo", "1a", 0.0185, 0.6583, 0.0209], ["Mo", "1a", 0.0312, 0.9214, 0.3124], ["Mo", "1a", 0.4893, 0.4183, 0.6104], ["Mo", "1a", 0.4762, 0.1611, 0.9046], ["Mo", "1a", 0.4836, 0.8676, 0.6263], ["Mo", "1a", 0.5224, 0.9354, 0.1281], ["Mo", "1a", 0.5321, 0.6378, 0.4027], ["Mo", "1a", 0.5235, 0.3766, 0.1143], ["Mo", "1a", 0.9752, 0.8795, 0.8143], ["Mo", "1a", 0.9823, 0.137, 0.5209], ["Mo", "1a", 0.9842, 0.4336, 0.7984], ["O", "1a", 0.0941, 0.7853, 0.2622], ["O", "1a", 0.0783, 0.5001, 0.2534], ["O", "1a", 0.0858, 0.652, 0.1169], ["O", "1a", 0.1828, 0.7813, 0.7632], ["O", "1a", 0.1686, 0.9242, 0.8928], ["O", "1a", 0.1718, 0.2716, 0.4958], ["O", "1a", 0.1744, 0.4028, 0.8809], ["O", "1a", 0.2112, 0.5026, 0.5761], ["O", "1a", 0.1952, 0.0089, 0.5068], ["O", "1a", 0.1923, 0.5241, 0.7399], ["O", "1a", 0.2056, 0.7773, 0.6], ["O", "1a", 0.202, 0.1729, 0.9674], ["O", "1a", 0.3021, 0.6722, 0.96], ["O", "1a", 0.3, 0.0267, 0.1844], ["O", "1a", 0.3091, 0.2688, 0.325], ["O", "1a", 0.319, 0.5059, 0.4145], ["O", "1a", 0.2977, 0.2828, 0.1675], ["O", "1a", 0.3259, 0.0081, 0.343], ["O", "1a", 0.3368, 0.9034, 0.045], ["O", "1a", 0.3488, 0.7761, 0.4266], ["O", "1a", 0.3344, 0.4217, 0.0342], ["O", "1a", 0.3972, 0.1559, 0.806], ["O", "1a", 0.4049, 0.2787, 0.6649], ["O", "1a", 0.4038, 0.0156, 0.6718], ["O", "1a", 0.6197, 0.7952, 0.1713], ["O", "1a", 0.6176, 0.5104, 0.1627], ["O", "1a", 0.6434, 0.6439, 0.3105], ["O", "1a", 0.6937, 0.5173, 0.6623], ["O", "1a", 0.6853, 0.3704, 0.5331], ["O", "1a", 0.6603, 0.0253, 0.9294], ["O", "1a", 0.6786, 0.8975, 0.5445], ["O", "1a", 0.6918, 0.7957, 0.8469], ["O", "1a", 0.6903, 0.2891, 0.9188], ["O", "1a", 0.6833, 0.7778, 0.6871], ["O", "1a", 0.7042, 0.523, 0.8245], ["O", "1a", 0.7104, 0.125, 0.4574], ["O", "1a", 0.8006, 0.6222, 0.4686], ["O", "1a", 0.7937, 0.2634, 0.2432], ["O", "1a", 0.8031, 0.0284, 0.0996], ["O", "1a", 0.8155, 0.7915, 0.0053], ["O", "1a", 0.8053, 0.0167, 0.2614], ["O", "1a", 0.8093, 0.2882, 0.082], ["O", "1a", 0.8395, 0.3868, 0.3821], ["O", "1a", 0.8358, 0.5213, -0.0059], ["O", "1a", 0.8495, 0.878, 0.3938], ["O", "1a", 0.9005, 0.1427, 0.6193], ["O", "1a", 0.9014, 0.0213, 0.761], ["O", "1a", 0.9058, 0.2854, 0.7531]], "relaxed_in": "r²SCAN+U (U = 3 eV on Cu and 2.7 eV on Mo)", "before_relaxation": {"source": "a calculated one from the Materials Project", "space_group": "P1", "cell": {"a": 5.188, "b": 10.707, "c": 17.99, "alpha": 90.18, "beta": 90.01, "gamma": 90.14}, "sites": [["Cu", "1a", 0, 0, 0], ["Cu", "1a", 0.01, 0.8793, 0.4967], ["Cu", "1a", 0.0371, 0.1765, 0.1586], ["Cu", "1a", 0.4822, 0.6779, 0.7913], ["Cu", "1a", 0.4973, 0.3822, 0.4534], ["Cu", "1a", 0.5087, 0.5034, 0.9563], ["Cu", "1a", 0.5289, 0.2051, 0.2935], ["Cu", "1a", 0.9821, 0.7048, 0.6618], ["Zn", "1a", 0.0158, 0.3473, 0.0123], ["Zn", "1a", 0.1507, 0.1895, 0.7252], ["Zn", "1a", 0.4921, 0.8402, 0.9452], ["Zn", "1a", 0.513, 0.0346, 0.4409], ["Zn", "1a", 0.6506, 0.1928, 0.7278], ["Zn", "1a", 0.8581, 0.6921, 0.2259], ["Zn", "1a", 0.9956, 0.5434, 0.5079], ["Mo", "1a", 0.0211, 0.4228, 0.3292], ["Mo", "1a", 0.024, 0.6757, 0.0327], ["Mo", "1a", 0.0349, 0.9826, 0.3138], ["Mo", "1a", 0.4676, 0.4796, 0.6389], ["Mo", "1a", 0.4822, 0.1768, 0.9189], ["Mo", "1a", 0.4861, 0.9254, 0.6238], ["Mo", "1a", 0.528, 0.9578, 0.1252], ["Mo", "1a", 0.5305, 0.7068, 0.419], ["Mo", "1a", 0.5417, 0.4017, 0.1396], ["Mo", "1a", 0.9677, 0.903, 0.8143], ["Mo", "1a", 0.9822, 0.2054, 0.5344], ["Mo", "1a", 0.9859, 0.4569, 0.8295], ["O", "1a", 0.0862, 0.8358, 0.2715], ["O", "1a", 0.0868, 0.5585, 0.2765], ["O", "1a", 0.0916, 0.6887, 0.1284], ["O", "1a", 0.1674, 0.8099, 0.7555], ["O", "1a", 0.1698, 0.9322, 0.8946], ["O", "1a", 0.173, 0.3447, 0.5201], ["O", "1a", 0.1793, 0.4111, 0.9092], ["O", "1a", 0.1803, 0.5695, 0.6107], ["O", "1a", 0.1926, 0.0794, 0.5092], ["O", "1a", 0.1959, 0.5559, 0.7775], ["O", "1a", 0.2032, 0.8408, 0.5938], ["O", "1a", 0.2085, 0.1762, 0.9822], ["O", "1a", 0.3037, 0.6749, 0.9689], ["O", "1a", 0.3117, 0.0528, 0.1795], ["O", "1a", 0.3146, 0.3379, 0.3567], ["O", "1a", 0.3184, 0.5779, 0.4435], ["O", "1a", 0.3296, 0.3094, 0.1968], ["O", "1a", 0.3316, 0.0702, 0.3424], ["O", "1a", 0.3335, 0.9128, 0.0435], ["O", "1a", 0.3437, 0.8489, 0.4324], ["O", "1a", 0.3447, 0.4338, 0.0572], ["O", "1a", 0.4025, 0.1878, 0.8199], ["O", "1a", 0.4027, 0.3293, 0.6837], ["O", "1a", 0.405, 0.0644, 0.6799], ["O", "1a", 0.6281, 0.8256, 0.1761], ["O", "1a", 0.6287, 0.5449, 0.1812], ["O", "1a", 0.6343, 0.6956, 0.3263], ["O", "1a", 0.668, 0.573, 0.6976], ["O", "1a", 0.6696, 0.4507, 0.5587], ["O", "1a", 0.6719, 0.0378, 0.9329], ["O", "1a", 0.6788, 0.9716, 0.544], ["O", "1a", 0.6798, 0.8132, 0.8423], ["O", "1a", 0.6926, 0.3033, 0.944], ["O", "1a", 0.6949, 0.8261, 0.6756], ["O", "1a", 0.7034, 0.5414, 0.8591], ["O", "1a", 0.7087, 0.2058, 0.4713], ["O", "1a", 0.8, 0.7078, 0.4862], ["O", "1a", 0.8093, 0.3255, 0.2757], ["O", "1a", 0.8107, 0.0477, 0.0952], ["O", "1a", 0.8181, 0.8044, 0.0063], ["O", "1a", 0.8267, 0.0766, 0.2574], ["O", "1a", 0.8284, 0.3094, 0.11], ["O", "1a", 0.83, 0.4657, 0.4117], ["O", "1a", 0.8405, 0.5328, 0.0181], ["O", "1a", 0.8438, 0.9527, 0.3973], ["O", "1a", 0.9019, 0.1944, 0.6334], ["O", "1a", 0.9032, 0.0531, 0.7696], ["O", "1a", 0.905, 0.318, 0.7732]]}}, "notes_on_the_results": {"notes": ["DFT reaches this structure both by itself and after a learned potential has taken the relaxation's first steps. No distortion of lower symmetry was looked for, except any that an order of spins or orbitals brings, so the crystal may be unstable against one.", "The crystal's relaxation moved far from the starting structure.", "Through its 5 to 6 O, each Cu shares edges with 0 to 2 Cu and 0 to 2 Zn, and corners with 1 to 3 Cu (Cu–O–Cu 96 to 107°), 1 Zn and 5 to 6 Mo. Through its 6 O, each Zn shares faces with 0 to 2 Zn, edges with 0 to 2 Cu, and corners with 0 to 2 Cu and 6 Mo. Through its 4 O, each Mo shares corners with 3 to 5 Cu and 2 to 5 Zn.", "The ZnMoO₄ in the mixture lies 7 meV per atom below a measured form, which is in space group P-1 (COD 1528282).", "No other structure of this formula was found to lie lower.", "The magnetic order is undecided, since the lowest states are too close to rank with confidence.", "Occupations of the d shells' natural orbitals, out of 1 for each spin, with U = 3 eV on Cu and 2.7 eV on Mo: Cu1, majority 0.99 × 3, 0.97, 0.96 and minority 0.99 × 3, 0.96, 0.94; Cu2, majority 0.99 × 3, 0.97, 0.96 and minority 0.99 × 3, 0.97, 0.94; Cu3, majority 1.00 × 2, 0.99 × 2, 0.98 and minority 1.00 × 2, 0.99, 0.98, 0.48; Cu4, majority 0.99 × 3, 0.98, 0.97 and minority 0.99 × 3, 0.98, 0.81. Other sites are left out.", "The electrons with a U may settle in several states, and this is the lowest that a search found in this cell.", "Its Fermi level lies about 0.4 eV below a gap of about 0.8 eV, with 2 holes between them for every 75 atoms.", "The crystal comes out as a metal with its U, which suits insulators: a U favours moments, and an order of charges or orbitals that would open a gap can be missed."]}, "run_times": {"relaxation_and_ground_state": ["The learned potential PET-MAD, first guess at the structure, which DFT may not use (75 atoms): 48 s on 4 vCPUs (Intel Xeon).", "r²SCAN+U single point, 26 runs: from 39 s (75 atoms, 12 k-points, spin-polarised) to 26 min (75 atoms, 120 k-points, spin-polarised) on 16 vCPUs, summing to 3.1 h.", "r²SCAN+U single point (150 atoms, 60 k-points, spin-polarised): 43 min on 32 vCPUs (Intel Xeon).", "r²SCAN+U search for the lowest filling of the orbitals, 3 runs (75 atoms, 4 k-points, spin-polarised, light settings): 7.2 to 38 min each on 16 vCPUs, summing to 56 min.", "r²SCAN+U relaxation, 2 runs (75 atoms, spin-polarised): 11 min (48 k-points, 12 steps) and 12 min (16 k-points, 16 steps) on 16 vCPUs.", "r²SCAN+U relaxation (150 atoms, 24 k-points, spin-polarised, 17 steps): 55 min on 32 vCPUs (Intel Xeon).", "r²SCAN+U single point, 2 runs (75 atoms, 32 k-points, spin-polarised, light settings): 12 to 13 min each on 16 vCPUs (Intel Xeon).", "r²SCAN+U single point (150 atoms, 21 k-points, spin-polarised, light settings): 61 min on 32 vCPUs (Intel Xeon).", "r²SCAN+U single point with band energies, 2 runs (75 atoms, 120 k-points, spin-polarised): 5.8 min (bands at 15 k-points) and 26 min (bands at 136 k-points) on 16 vCPUs.", "Together these used 170 vCPU-hours."]}}